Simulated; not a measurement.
{"formula": "Bi4FeS7", "space_group": "C2/m", "property": "phonon spectrum", "method": {"name": "harmonic phonons by finite displacements in r²SCAN", "program": "Our DFT code for the forces and phonopy 4.13 for the interpolation, with our own scripts for the force constants and sums", "known_error": "In our tests of r²SCAN, 11 of 136 crystals with a measured structure had an imaginary mode, and in 7 crystals whose lowest mode was at 20i to 73i cm⁻¹, VASP's lay within 9 cm⁻¹ of it."}, "notes": ["The force constants are from frozen waves at 6 distinct wavevectors, on a superlattice that is at least 7 Å across. One further wave was calculated apart, and the interpolation doesn't use it.", "The LO–TO splitting is from Born charges and ε∞ found by perturbation theory in our DFT code with PBEsol+U, on the crystal as relaxed in PBEsol+U, with a U of 3.5 eV on Fe, so the longitudinal modes and the highest frequency are less sure than the rest.", "The optical frequencies at Γ are without the shift of the longitudinal modes.", "The zone's boundary is listed only where a wave doubles the cell.", "The dispersion's lines are in the reciprocal axes of the conventional cell, and run from Γ up to the wave that doubles the primitive cell. A point with * is interpolated, which is least sure for the lowest branches, and can make a real mode imaginary. At ζ = 0 the longitudinal modes have their shift for that direction. On a superlattice under 10 Å across, a low mode with * can be off by half or more, as one was in our test of HfVGe. A mode with * that lies below the lowest calculated one may be the interpolation's own error.", "A negative frequency is an imaginary one.", "Wavevectors q are in the reciprocal axes of the conventional cell.", "The vibrations are calculated without spin–orbit coupling, which can shift them with such heavy atoms.", "The remaining notes are on the crystal's structure and ground state.", "r²SCAN's large moments can open a gap in a chalcogenide or pnictide of Fe, Co or Ni that is really a metal, as FeSe is, though a real gap may also be over twice as wide.", "r²SCAN can choose the wrong magnetic order, or give one to a crystal that really has none."], "caution": "Some of these results are doubtful; see the notes after them.", "structure": {"cell": {"a": 12.75, "b": 3.985, "c": 11.936, "beta": 104.33}, "sites": [["Bi", "4i", 0.1202, 0, 0.4233], ["Bi", "4i", 0.3175, 0, 0.1563], ["Fe", "2a", 0, 0, 0], ["S", "2d", 0, 0.5, 0.5], ["S", "4i", 0.0306, 0, 0.8103], ["S", "4i", 0.2535, 0, 0.6395], ["S", "4i", 0.3534, 0, 0.9505]], "relaxed_in": "r²SCAN", "starting_structure": "a measured one from the Crystallography Open Database"}, "values": {"has_imaginary_modes": null, "highest_frequency_cm-1": 318, "optical_frequencies_at_gamma_cm-1": [15, 25, 27, 41, 55, 57, 58, 62, 69, 69, 80, 82, 84, 102, 116, 157, 161, 166, 177, 194, 195, 207, 215, 219, 238, 245, 246, 257, 275, 276, 284, 294, 304], "highest_longitudinal_frequency_at_gamma_cm-1": 317, "frequencies_at_zone_boundary_cm-1": {"q = (1, 0, 0)": [-10, -3, 31, 32, 36, 43, 46, 48, 50, 62, 65, 75, 87, 94, 99, 103, 127, 137, 175, 177, 177, 179, 184, 204, 209, 216, 224, 229, 245, 259, 263, 275, 278, 282, 299, 304], "q = (1, 0, 1/2)": [7, 12, 30, 32, 35, 42, 43, 50, 53, 55, 62, 72, 91, 93, 97, 104, 129, 137, 168, 173, 179, 184, 194, 204, 209, 214, 216, 238, 245, 245, 267, 270, 283, 284, 301, 302], "q = (0, 0, 1/2)": [10, 16, 21, 24, 25, 36, 37, 54, 55, 60, 62, 70, 74, 78, 80, 85, 111, 117, 155, 161, 168, 177, 193, 197, 207, 219, 238, 246, 246, 252, 259, 275, 280, 285, 297, 318], "q = (1/2, 1/2, 1/2)": [28, 42, 44, 51, 54, 54, 60, 60, 66, 69, 70, 88, 95, 96, 113, 118, 126, 132, 159, 168, 168, 184, 203, 206, 214, 217, 219, 228, 239, 241, 242, 267, 268, 282, 287, 297], "q = (1/2, 1/2, 0)": [30, 40, 44, 53, 53, 56, 60, 62, 64, 66, 72, 89, 94, 98, 110, 123, 123, 135, 161, 167, 172, 184, 203, 209, 211, 216, 218, 231, 235, 239, 242, 261, 277, 282, 287, 294]}, "dispersion_cm-1": {"(ζ, 0, 0)": {"ζ = 0": [0, 0, 0, 15, 25, 27, 43, 55, 57, 62, 68, 69, 80, 82, 84, 86, 116, 123, 161, 166, 176, 194, 195, 207, 213, 219, 221, 238, 246, 257, 259, 276, 277, 284, 295, 304], "ζ = 1/2*": [-8, 17, 24, 34, 35, 35, 44, 49, 56, 63, 65, 72, 83, 85, 100, 106, 120, 132, 165, 167, 172, 180, 192, 205, 215, 218, 221, 227, 251, 253, 266, 274, 280, 283, 298, 304], "ζ = 1": [-10, -3, 31, 32, 36, 43, 46, 48, 50, 62, 65, 75, 87, 94, 99, 103, 127, 137, 175, 177, 177, 179, 184, 204, 209, 216, 224, 229, 245, 259, 263, 275, 278, 282, 299, 304]}, "(0, ζ, 0)": {"ζ = 0": [0, 0, 0, 22, 25, 27, 41, 57, 58, 61, 62, 69, 80, 82, 84, 102, 116, 157, 161, 166, 177, 194, 195, 207, 211, 215, 234, 238, 245, 252, 257, 275, 276, 284, 294, 304], "ζ = 1/12*": [-18, 15, 29, 30, 34, 37, 45, 56, 62, 63, 65, 71, 80, 82, 102, 104, 115, 160, 164, 167, 177, 193, 195, 206, 211, 216, 232, 236, 244, 249, 256, 271, 275, 284, 294, 302], "ζ = 1/2*": [32, 41, 50, 51, 52, 55, 60, 64, 67, 69, 81, 83, 92, 101, 113, 114, 139, 143, 152, 167, 183, 185, 186, 190, 211, 218, 222, 232, 234, 239, 241, 263, 280, 283, 288, 294], "ζ = 1": [-10, -3, 31, 32, 36, 43, 46, 48, 50, 62, 65, 75, 87, 94, 99, 103, 127, 137, 175, 177, 177, 179, 184, 204, 209, 216, 224, 229, 245, 259, 263, 275, 278, 282, 299, 304]}, "(0, 0, ζ)": {"ζ = 0": [0, 0, 0, 15, 25, 28, 43, 55, 57, 62, 64, 69, 70, 80, 82, 84, 115, 116, 158, 161, 166, 178, 194, 195, 207, 219, 238, 245, 246, 257, 257, 276, 281, 284, 295, 316], "ζ = 1/4*": [8, 13, 16, 20, 24, 29, 42, 55, 56, 62, 62, 69, 72, 79, 81, 85, 112, 117, 156, 161, 167, 178, 194, 196, 207, 219, 238, 245, 246, 254, 259, 276, 280, 285, 296, 317], "ζ = 1/2": [10, 16, 21, 24, 25, 36, 37, 54, 55, 60, 62, 70, 74, 78, 80, 85, 111, 117, 155, 161, 168, 177, 193, 197, 207, 219, 238, 246, 246, 252, 259, 275, 280, 285, 297, 318]}}, "density_of_states": {"bin_width_cm-1": 20, "percent_of_modes": [1, 7, 12, 12, 7, 5, 2, 4, 8, 7, 8, 8, 5, 5, 8, 1], "percent_imaginary": 0.2}, "mean_frequency_cm-1": null, "zero_point_energy_meV_per_atom": null, "vibrational_entropy_J_per_K_mol_atoms": null, "isochoric_heat_capacity_J_per_K_mol_atoms": null}, "ground_state": {"method": "r²SCAN", "program": "our DFT code", "energy_above_hull_meV_per_atom": 31, "magnetic_order": "antiferromagnetic"}, "notes_on_the_results": {"notes": ["It isn't settled whether any mode is imaginary. The lowest calculated mode is 10i cm⁻¹ at the zone-boundary point q = (1, 0, 0). That mode's stiffness is within the calculation's noise of zero. It has 62% of its kinetic energy on S and 34% on Bi. S moves furthest.", "The sums over the modes don't count as values, since they need every mode to be real, which is in doubt. With every imaginary mode, which is 0.2% of all, taken as a real one of the same size, the sums over the zone give a mean frequency of 151 cm⁻¹, a zero-point energy of 28.1 meV per atom, and at 298 K an entropy of 39.2 and a heat capacity of 23.6 J/(K·mol of atoms).", "The forces are those of its calculated antiferromagnetic order at 0 K."]}, "run_times": {"this_property": ["Our DFT code, r²SCAN single point, 107 runs (spin-polarised): from 53 s (24 atoms, 150 k-points) to 15 min (48 atoms, 64 k-points) on 16 vCPUs (AMD EPYC), summing to 12 h.", "Our DFT code, r²SCAN single point, 12 runs (120 atoms, 30 k-points, spin-polarised): 9.5 to 22 min each on 32 vCPUs (AMD EPYC), summing to 2.3 h.", "Our DFT code, PBEsol+U single point, 4 runs (24 atoms, spin-polarised): from 16 s (15 k-points, light settings) to 64 s (20 k-points) on 4 vCPUs (AMD EPYC), summing to 2.7 min.", "Our DFT code, PBEsol+U single point (24 atoms, 90 k-points, spin-polarised): 18 s on 16 vCPUs (AMD EPYC).", "Our DFT code, PBEsol+U search for the lowest filling of the orbitals, 2 runs (24 atoms, 10 k-points, spin-polarised, light settings): 70 s to 3.5 min each on 4 vCPUs (AMD EPYC).", "Our DFT code, PBEsol+U relaxation (24 atoms, 20 k-points, spin-polarised, 6 steps): 26 s on 16 vCPUs (AMD EPYC).", "Our DFT code, PBEsol+U single point with band energies, 3 runs (24 atoms, 90 k-points, spin-polarised): from 28 s (bands at 41 k-points) to 43 s (bands at 63 k-points) on 16 vCPUs (AMD EPYC), summing to 1.7 min.", "Our DFT code, PBEsol+U DFPT permittivity and Born charges with their ground state (24 atoms, 60 k-points, spin-polarised): 51 min on 32 vCPUs (Intel Xeon).", "phonopy, phonon spectrum and thermal properties from given force constants (12 atoms): 4 s on 4 vCPUs (AMD EPYC).", "phonopy, phonon density of states from given force constants (12 atoms): 2 s on 4 vCPUs (AMD EPYC).", "phonopy, phonon dispersion from given force constants (12 atoms): 2 s on 4 vCPUs (AMD EPYC).", "Together these used 298 vCPU-hours."]}}